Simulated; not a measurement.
{"formula": "Sr2NiWO6", "space_group": "C2/m", "property": "Bader charges", "method": {"name": "r²SCAN+U (U = 2.4 eV on Ni and 3 eV on W), with Bader's analysis of the density", "program": "our DFT code", "known_error": "In our tests on over 100 crystals, our DFT code's and VASP's mean charges of an element differed by 0.01 e in the median, and by about 0.3 e at most, in perchlorates, where our DFT code's match a calculation with all the electrons."}, "notes": ["A Bader charge is not an oxidation state: in a salt it's usually smaller, and in an alloy it also counts how the atoms share the space.", "Our own script averages the atoms' charges, and gives any maximum of the density on a bond between two like atoms of a non-metal or metalloid to those atoms.", "The values leave out spin–orbit coupling.", "The remaining notes are on the crystal's structure and ground state.", "In our tests on oxides of divalent Mn or Ni, the gap in r²SCAN with a U was mostly too narrow, by up to 1.8 eV.", "r²SCAN+U can choose the wrong magnetic order, or give one to a crystal that really has none."], "values": {"mean_charges_e": {"Sr": 1.64, "Ni": 1.38, "W": 3.16, "O": -1.3}, "mean_basin_volumes_Å3": {"Sr": 15.7, "Ni": 8.5, "W": 8.3, "O": 12.5}}, "structure": {"cell": {"a": 9.658, "b": 5.571, "c": 5.615, "beta": 125.49}, "sites": [["Sr", "4i", 0.2506, 0, 0.7481], ["Ni", "2a", 0, 0, 0], ["W", "2d", 0, 0.5, 0.5], ["O", "4i", 0.2592, 0, 0.2081], ["O", "8j", 0.0267, 0.258, 0.2868]], "relaxed_in": "r²SCAN+U (U = 2.4 eV on Ni and 3 eV on W)", "starting_structure": "a calculated one from the Alexandria database"}, "ground_state": {"method": "r²SCAN+U", "program": "our DFT code", "energy_above_hull_meV_per_atom": 0, "magnetic_order": "antiferromagnetic"}, "run_times": {"this_property": ["Our DFT code, r²SCAN+U single point with Bader charges (20 atoms, 192 k-points, spin-polarised): 46 s on 16 vCPUs (AMD EPYC)."]}}